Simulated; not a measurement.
{"formula": "Fe2Co", "space_group": "Cmmm", "property": "orbital make-up of the electronic states", "method": {"name": "r²SCAN, with Löwdin's projections of the states", "program": "our DFT code", "known_error": "In our tests on 61 crystals, our DFT code and VASP agreed within 0.05 eV on a centre and 1 point on a share nine times in ten, but another choice of orbitals often changes a share by 10 to 60% of itself, and typically moves a centre by 0.1 eV, or by 0.3 for an early metal's d and 0.7 for a metal's p."}, "notes": ["Our DFT code projects the states on free atoms' orbitals, made orthogonal by Löwdin's method, and our own script averages over energy, so counts and shares are approximate.", "A shell's centre is the mean energy of the middle 80% of its filled states, over all its element's atoms, and its marks are the means around their 10% and 90% points. Its count includes its share of the bonds, so a formally empty shell has one too.", "Energies are from the Fermi level, and states are counted down to −12 eV. A shell may have gaps between its marks, so its centre is a mean and needn't be a level. Weight in a distant band can pull a mark far out, and the centre too.", "Densities of states are of both spins, and are converged to about 5%, except beside narrow peaks and in dips. Those at the Fermi level are averaged over about 0.1 eV, so beside a steep edge they take in its tail.", "The rest of the states lies in shells that aren't named, such as most elements' outer s, or in no orbital, as between the atoms. Most metals' empty p shells aren't projected on, so their neighbours' counts and shares take in part of that weight.", "The remaining notes are on the crystal's structure and ground state.", "r²SCAN puts the magnetic metals Cr, Fe and Co too low in energy beside many of their compounds, so one that has been made can seem unstable, most of all where that element is among its competing phases.", "r²SCAN can give a metal moments that are too large, or that the real one lacks, and can choose the wrong order."], "caution": "The crystal's structure or ground state is in some doubt; see the notes after the results.", "structure": {"cell": {"a": 4.015, "b": 8.528, "c": 4.013}, "sites": [["Fe", "2a", 0, 0, 0], ["Fe", "2c", 0.5, 0, 0.5], ["Fe", "4i", 0, 0.3308, 0], ["Co", "4j", 0, 0.167, 0.5]], "relaxed_in": "r²SCAN", "starting_structure": "a calculated one from the Alexandria database"}, "values": {"filled_shells": {"Fe 3d": {"electrons_per_atom": 6.7, "centre_eV": -2.72, "lower_mark_eV": -4.9, "upper_mark_eV": -1.0}, "Co 3d": {"electrons_per_atom": 7.7, "centre_eV": -2.91, "lower_mark_eV": -4.9, "upper_mark_eV": -1.4}}, "states_at_the_fermi_level_per_eV_per_atom": 0.36, "mean_states_per_eV_per_atom_in_ranges_from_the_fermi_level": {"−1.5 to 0 eV": 0.92, "−0.3 to 0 eV": 0.3, "0 to 0.3 eV": 0.44, "0 to 1.5 eV": 0.77}, "shares_at_the_fermi_level_percent": {"Fe 3d": 52, "Co 3d": 25, "the rest": 23}, "states_at_the_fermi_level_per_eV_per_atom_of_its_element": {"Fe 3d": 0.28, "Co 3d": 0.27}}, "ground_state": {"method": "r²SCAN", "program": "our DFT code", "energy_above_hull_meV_per_atom": 39, "magnetic_order": "ferromagnetic"}, "notes_on_the_results": {"notes": ["Within 1.5 eV of the Fermi level the density of states, per eV and atom and averaged over about 0.1 eV, is highest (1.58) at −1.30 eV. Within 1.5 eV of the Fermi level it is lowest (0.28) at −0.20 eV.", "The remaining notes are on the crystal's structure and ground state.", "Another structure of this formula, one from Alexandria in space group Cmmm too but with its atoms arranged differently, lies 37 meV per atom below the crystal."]}, "run_times": {"this_property": ["Our DFT code, r²SCAN single point with density of states (6 atoms, 900 k-points, 5,184-point k-mesh for the density of states, spin-polarised): 42 s on 16 vCPUs (AMD EPYC)."]}}